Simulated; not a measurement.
{"series": "Core levels after adsorption of BuNH2 on the close-packed faces of bare metals", "what_changes": "the metal", "about": "These values are gathered from the members' own records, and the series may have further members that aren't given here. A pair of members is compared in the methods that have both. The methods disagree on it if two put it in opposite orders, each by more than any stated margin, and it's otherwise too close to tell if one is within that margin. Signs are counted likewise. A percentage is null where the mean size is within the margin. Agreement between methods doesn't show that they're right.", "quantities": [{"quantity": "N 1s binding energy from the Fermi level, in eV", "methods_and_checks": ["Plane-wave PAW DFT in VASP 6.6.1, as the difference of total energies with and without a core hole, corrected on a surface for the hole's periodic images. Each functional takes the same structure, which r²SCAN+rVV10 in our DFT code relaxed, mostly from a learned potential's proposal. Each element's binding energies are tied to one measured line, so the functionals' agreement on their size shows little, and it's their changes between members that test them. The runs have a frozen core, and on our test molecules r²SCAN's 2p shifts of Al, Si, P and S were on average 6 to 7% larger than all-electron PySCF's, by up to 0.6 eV, and some metals' were off by as large a share or more. A small shift whose initial- and final-state parts nearly cancel can be off by a larger one. A member with unlike atoms of an element gives the sort that its note names. Unless the quantity names an element, that atom can be of another element from one member to the next, as the one that binds comes first. Outside metals each face has its own zero, its vacuum level, so a change of binding energy between faces includes that of their potentials, and spectra wouldn't show it as it stands. Members can differ in their site and coverage, and their own records have the known errors."], "members": [{"member": "bare Co(0001)", "note": "1s of N in BuNH2, bonded to 2 H and C, and to Co of the surface; its sort is unchecked against measurements", "r²SCAN": 399.62, "RPBE": 399.7, "PBEsol": 399.67}, {"member": "bare Cu(111)", "note": "1s of N in BuNH2, bonded to 2 H and C, and to Cu of the surface; its sort is unchecked against measurements", "r²SCAN": 399.77, "RPBE": 399.78, "PBEsol": 399.74}, {"member": "bare Mo(110)", "note": "1s of N in BuNH2, bonded to 2 H and C, and to Mo of the surface; its sort is unchecked against measurements", "r²SCAN": 399.99, "RPBE": 399.97, "PBEsol": 399.97}, {"member": "bare Ru(0001)", "note": "1s of N in BuNH2, bonded to 2 H and C, and to Ru of the surface; its sort is unchecked against measurements", "r²SCAN": 399.73, "RPBE": 399.72, "PBEsol": 399.71}, {"member": "bare W(110)", "note": "1s of N in BuNH2, bonded to 2 H and C, and to W of the surface; its sort is unchecked against measurements", "r²SCAN": 400.0, "RPBE": 400.01, "PBEsol": 400.02}], "agreement": {"margin": 0.1, "all methods": {"on_each_member's_sign": {"agree": 5, "disagree": 0}, "on_each_pair's_order": {"agree": 6, "disagree": 0, "too_close_to_tell": 4}}, "RPBE against r²SCAN": {"on_each_member's_sign": {"agree": 5, "disagree": 0}, "on_each_pair's_order": {"agree": 6, "disagree": 0, "too_close_to_tell": 4}, "mean_difference": 0.014, "mean_absolute_difference_as_percent_of_the_mean_size": 0.0, "mean_absolute_difference_in_changes_between_members_as_percent_of_their_mean_size": 21.6}, "PBEsol against r²SCAN": {"on_each_member's_sign": {"agree": 5, "disagree": 0}, "on_each_pair's_order": {"agree": 6, "disagree": 0, "too_close_to_tell": 4}, "mean_difference": 0.0, "mean_absolute_difference_as_percent_of_the_mean_size": 0.0, "mean_absolute_difference_in_changes_between_members_as_percent_of_their_mean_size": 19.6}}}, {"quantity": "shift from free BuNH2's N bonded to 2 H and C, in eV", "methods_and_checks": ["Plane-wave PAW DFT in VASP 6.6.1, as the difference of total energies with and without a core hole, corrected on a surface for the hole's periodic images. Each functional takes the same structure, which r²SCAN+rVV10 in our DFT code relaxed, mostly from a learned potential's proposal. Each element's binding energies are tied to one measured line, so the functionals' agreement on their size shows little, and it's their changes between members that test them. The runs have a frozen core, and on our test molecules r²SCAN's 2p shifts of Al, Si, P and S were on average 6 to 7% larger than all-electron PySCF's, by up to 0.6 eV, and some metals' were off by as large a share or more. A small shift whose initial- and final-state parts nearly cancel can be off by a larger one. A member with unlike atoms of an element gives the sort that its note names. Unless the quantity names an element, that atom can be of another element from one member to the next, as the one that binds comes first. Outside metals each face has its own zero, its vacuum level, so a change of binding energy between faces includes that of their potentials, and spectra wouldn't show it as it stands. Members can differ in their site and coverage, and their own records have the known errors."], "members": [{"member": "bare Co(0001)", "note": "1s of N in BuNH2, bonded to 2 H and C, and to Co of the surface; counted from free BuNH2's N bonded to 2 H and C; its sort is unchecked against measurements", "r²SCAN": -0.12, "RPBE": -0.23, "PBEsol": -0.02}, {"member": "bare Cu(111)", "note": "1s of N in BuNH2, bonded to 2 H and C, and to Cu of the surface; counted from free BuNH2's N bonded to 2 H and C; its sort is unchecked against measurements", "r²SCAN": -0.13, "RPBE": -0.32, "PBEsol": -0.13}, {"member": "bare Mo(110)", "note": "1s of N in BuNH2, bonded to 2 H and C, and to Mo of the surface; counted from free BuNH2's N bonded to 2 H and C; its sort is unchecked against measurements", "r²SCAN": -0.13, "RPBE": -0.3, "PBEsol": -0.09}, {"member": "bare Ru(0001)", "note": "1s of N in BuNH2, bonded to 2 H and C, and to Ru of the surface; counted from free BuNH2's N bonded to 2 H and C; its sort is unchecked against measurements", "r²SCAN": 0.02, "RPBE": -0.12, "PBEsol": 0.08}, {"member": "bare W(110)", "note": "1s of N in BuNH2, bonded to 2 H and C, and to W of the surface; counted from free BuNH2's N bonded to 2 H and C; its sort is unchecked against measurements", "r²SCAN": 0.17, "RPBE": -0.01, "PBEsol": 0.14}], "agreement": {"margin": 0.1, "all methods": {"on_each_member's_sign": {"agree": 1, "disagree": 0, "too_close_to_tell": 4}, "on_each_pair's_order": {"agree": 5, "disagree": 0, "too_close_to_tell": 5}}, "RPBE against r²SCAN": {"on_each_member's_sign": {"agree": 3, "disagree": 0, "too_close_to_tell": 2}, "on_each_pair's_order": {"agree": 7, "disagree": 0, "too_close_to_tell": 3}, "mean_difference": -0.158, "mean_absolute_difference_as_percent_of_the_mean_size": 138.6, "mean_absolute_difference_in_changes_between_members_as_percent_of_their_mean_size": 26.7}, "PBEsol against r²SCAN": {"on_each_member's_sign": {"agree": 2, "disagree": 0, "too_close_to_tell": 3}, "on_each_pair's_order": {"agree": 5, "disagree": 0, "too_close_to_tell": 5}, "mean_difference": 0.034, "mean_absolute_difference_as_percent_of_the_mean_size": 40.4, "mean_absolute_difference_in_changes_between_members_as_percent_of_their_mean_size": 42.7}}}, {"quantity": "C 1s binding energy from the Fermi level, in eV", "methods_and_checks": ["Plane-wave PAW DFT in VASP 6.6.1, as the difference of total energies with and without a core hole, corrected on a surface for the hole's periodic images. Each functional takes the same structure, which r²SCAN+rVV10 in our DFT code relaxed, mostly from a learned potential's proposal. Each element's binding energies are tied to one measured line, so the functionals' agreement on their size shows little, and it's their changes between members that test them. The runs have a frozen core, and on our test molecules r²SCAN's 2p shifts of Al, Si, P and S were on average 6 to 7% larger than all-electron PySCF's, by up to 0.6 eV, and some metals' were off by as large a share or more. A small shift whose initial- and final-state parts nearly cancel can be off by a larger one. A member with unlike atoms of an element gives the sort that its note names. Unless the quantity names an element, that atom can be of another element from one member to the next, as the one that binds comes first. Outside metals each face has its own zero, its vacuum level, so a change of binding energy between faces includes that of their potentials, and spectra wouldn't show it as it stands. Members can differ in their site and coverage, and their own records have the known errors."], "members": [{"member": "bare Co(0001)", "note": "1s of C in BuNH2, bonded to 2 H, N and C; its own record has a doubt; its sort is unchecked against measurements. With a hole in every cell the work function is under 2 eV, so the species probably draws too many electrons.", "r²SCAN": 285.92, "RPBE": 285.97, "PBEsol": 285.89}, {"member": "bare Cu(111)", "note": "1s of C in BuNH2, bonded to 2 H, N and C; its own record has a doubt; its sort is unchecked against measurements. With a hole in every cell the work function is under 2 eV, so the species probably draws too many electrons.", "r²SCAN": 285.98, "RPBE": 285.97, "PBEsol": 285.89}, {"member": "bare Mo(110)", "note": "1s of C in BuNH2, bonded to 2 H, N and C; its sort is unchecked against measurements", "r²SCAN": 286.1, "RPBE": 286.04, "PBEsol": 285.99}, {"member": "bare Ru(0001)", "note": "1s of C in BuNH2, bonded to 2 H, N and C; its sort is unchecked against measurements", "r²SCAN": 285.92, "RPBE": 285.88, "PBEsol": 285.81}, {"member": "bare W(110)", "note": "1s of C in BuNH2, bonded to 2 H, N and C; its sort is unchecked against measurements", "r²SCAN": 285.98, "RPBE": 285.95, "PBEsol": 285.92}], "agreement": {"margin": 0.1, "all methods": {"on_each_member's_sign": {"agree": 5, "disagree": 0}, "on_each_pair's_order": {"agree": 1, "disagree": 0, "too_close_to_tell": 9}}, "RPBE against r²SCAN": {"on_each_member's_sign": {"agree": 5, "disagree": 0}, "on_each_pair's_order": {"agree": 1, "disagree": 0, "too_close_to_tell": 9}, "mean_difference": -0.018, "mean_absolute_difference_as_percent_of_the_mean_size": 0.0, "mean_absolute_difference_in_changes_between_members_as_percent_of_their_mean_size": null}, "PBEsol against r²SCAN": {"on_each_member's_sign": {"agree": 5, "disagree": 0}, "on_each_pair's_order": {"agree": 1, "disagree": 0, "too_close_to_tell": 9}, "mean_difference": -0.08, "mean_absolute_difference_as_percent_of_the_mean_size": 0.0, "mean_absolute_difference_in_changes_between_members_as_percent_of_their_mean_size": null}}}, {"quantity": "shift from free BuNH2's C bonded to 2 H, N and C, in eV", "methods_and_checks": ["Plane-wave PAW DFT in VASP 6.6.1, as the difference of total energies with and without a core hole, corrected on a surface for the hole's periodic images. Each functional takes the same structure, which r²SCAN+rVV10 in our DFT code relaxed, mostly from a learned potential's proposal. Each element's binding energies are tied to one measured line, so the functionals' agreement on their size shows little, and it's their changes between members that test them. The runs have a frozen core, and on our test molecules r²SCAN's 2p shifts of Al, Si, P and S were on average 6 to 7% larger than all-electron PySCF's, by up to 0.6 eV, and some metals' were off by as large a share or more. A small shift whose initial- and final-state parts nearly cancel can be off by a larger one. A member with unlike atoms of an element gives the sort that its note names. Unless the quantity names an element, that atom can be of another element from one member to the next, as the one that binds comes first. Outside metals each face has its own zero, its vacuum level, so a change of binding energy between faces includes that of their potentials, and spectra wouldn't show it as it stands. Members can differ in their site and coverage, and their own records have the known errors."], "members": [{"member": "bare Co(0001)", "note": "1s of C in BuNH2, bonded to 2 H, N and C; counted from free BuNH2's C bonded to 2 H, N and C; its own record has a doubt; its sort is unchecked against measurements. With a hole in every cell the work function is under 2 eV, so the species probably draws too many electrons.", "r²SCAN": -0.33, "RPBE": -0.45, "PBEsol": -0.31}, {"member": "bare Cu(111)", "note": "1s of C in BuNH2, bonded to 2 H, N and C; counted from free BuNH2's C bonded to 2 H, N and C; its own record has a doubt; its sort is unchecked against measurements. With a hole in every cell the work function is under 2 eV, so the species probably draws too many electrons.", "r²SCAN": -0.44, "RPBE": -0.62, "PBEsol": -0.49}, {"member": "bare Mo(110)", "note": "1s of C in BuNH2, bonded to 2 H, N and C; counted from free BuNH2's C bonded to 2 H, N and C; its sort is unchecked against measurements", "r²SCAN": -0.53, "RPBE": -0.72, "PBEsol": -0.58}, {"member": "bare Ru(0001)", "note": "1s of C in BuNH2, bonded to 2 H, N and C; counted from free BuNH2's C bonded to 2 H, N and C; its sort is unchecked against measurements", "r²SCAN": -0.29, "RPBE": -0.46, "PBEsol": -0.32}, {"member": "bare W(110)", "note": "1s of C in BuNH2, bonded to 2 H, N and C; counted from free BuNH2's C bonded to 2 H, N and C; its sort is unchecked against measurements", "r²SCAN": -0.37, "RPBE": -0.57, "PBEsol": -0.47}], "agreement": {"margin": 0.1, "all methods": {"on_each_member's_sign": {"agree": 5, "disagree": 0}, "on_each_pair's_order": {"agree": 5, "disagree": 0, "too_close_to_tell": 5}}, "RPBE against r²SCAN": {"on_each_member's_sign": {"agree": 5, "disagree": 0}, "on_each_pair's_order": {"agree": 5, "disagree": 0, "too_close_to_tell": 5}, "mean_difference": -0.172, "mean_absolute_difference_as_percent_of_the_mean_size": 43.9, "mean_absolute_difference_in_changes_between_members_as_percent_of_their_mean_size": 30.5}, "PBEsol against r²SCAN": {"on_each_member's_sign": {"agree": 5, "disagree": 0}, "on_each_pair's_order": {"agree": 5, "disagree": 0, "too_close_to_tell": 5}, "mean_difference": -0.042, "mean_absolute_difference_as_percent_of_the_mean_size": 12.8, "mean_absolute_difference_in_changes_between_members_as_percent_of_their_mean_size": 44.1}}}, {"quantity": "shift from free BuNH2's C bonded to 2 H and 2 C, in eV", "methods_and_checks": ["Plane-wave PAW DFT in VASP 6.6.1, as the difference of total energies with and without a core hole, corrected on a surface for the hole's periodic images. Each functional takes the same structure, which r²SCAN+rVV10 in our DFT code relaxed, mostly from a learned potential's proposal. Each element's binding energies are tied to one measured line, so the functionals' agreement on their size shows little, and it's their changes between members that test them. The runs have a frozen core, and on our test molecules r²SCAN's 2p shifts of Al, Si, P and S were on average 6 to 7% larger than all-electron PySCF's, by up to 0.6 eV, and some metals' were off by as large a share or more. A small shift whose initial- and final-state parts nearly cancel can be off by a larger one. A member with unlike atoms of an element gives the sort that its note names. Unless the quantity names an element, that atom can be of another element from one member to the next, as the one that binds comes first. Outside metals each face has its own zero, its vacuum level, so a change of binding energy between faces includes that of their potentials, and spectra wouldn't show it as it stands. Members can differ in their site and coverage, and their own records have the known errors."], "members": [{"member": "bare Co(0001)", "note": "1s of C in BuNH2, bonded to 2 H and 2 C; counted from free BuNH2's C bonded to 2 H and 2 C (the one at 290.58 eV in r²SCAN, 1.52 and 1.52 Å from its heavy neighbours); its own record has a doubt; its sort is unchecked against measurements. With a hole in every cell the work function is under 2 eV, so the species probably draws too many electrons. Of its like atoms that share a line, only the one with the hole gives the shift. They differ in the gas, so a step to another member can include a change of atom.", "r²SCAN": -0.6, "RPBE": -0.71, "PBEsol": -0.6}, {"member": "bare Cu(111)", "note": "1s of C in BuNH2, bonded to 2 H and 2 C; counted from free BuNH2's C bonded to 2 H and 2 C (the one at 290.58 eV in r²SCAN, 1.52 and 1.52 Å from its heavy neighbours); its own record has a doubt; its sort is unchecked against measurements. With a hole in every cell the work function is under 2 eV, so the species probably draws too many electrons. Of its like atoms that share a line, only the one with the hole gives the shift. They differ in the gas, so a step to another member can include a change of atom.", "r²SCAN": -0.62, "RPBE": -0.76, "PBEsol": -0.68}, {"member": "bare Mo(110)", "note": "1s of C in BuNH2, bonded to 2 H and 2 C; the mean of 1 at -0.76 and 1 at -0.71 in r²SCAN; counted from free BuNH2's C bonded to 2 H and 2 C (the one at 290.58 eV in r²SCAN, 1.52 and 1.52 Å from its heavy neighbours) and free BuNH2's C bonded to 2 H and 2 C (the one at 290.38 eV in r²SCAN, 1.52 and 1.53 Å from its heavy neighbours); its own record has a doubt; its sort is unchecked against measurements. With a hole in every cell the work function is under 2 eV, so the species probably draws too many electrons.", "r²SCAN": -0.73, "RPBE": -0.9, "PBEsol": -0.77}, {"member": "bare Ru(0001)", "note": "1s of C in BuNH2, bonded to 2 H and 2 C; counted from free BuNH2's C bonded to 2 H and 2 C (the one at 290.58 eV in r²SCAN, 1.52 and 1.52 Å from its heavy neighbours); its sort is unchecked against measurements. Of its like atoms that share a line, only the one with the hole gives the shift. They differ in the gas, so a step to another member can include a change of atom.", "r²SCAN": -0.71, "RPBE": -0.86, "PBEsol": -0.75}, {"member": "bare W(110)", "note": "1s of C in BuNH2, bonded to 2 H and 2 C; the mean of 1 at -0.62 and 1 at -0.57 in r²SCAN; counted from free BuNH2's C bonded to 2 H and 2 C (the one at 290.58 eV in r²SCAN, 1.52 and 1.52 Å from its heavy neighbours) and free BuNH2's C bonded to 2 H and 2 C (the one at 290.38 eV in r²SCAN, 1.52 and 1.53 Å from its heavy neighbours); its sort is unchecked against measurements", "r²SCAN": -0.59, "RPBE": -0.77, "PBEsol": -0.69}], "agreement": {"margin": 0.1, "all methods": {"on_each_member's_sign": {"agree": 5, "disagree": 0}, "on_each_pair's_order": {"agree": 2, "disagree": 0, "too_close_to_tell": 8}}, "RPBE against r²SCAN": {"on_each_member's_sign": {"agree": 5, "disagree": 0}, "on_each_pair's_order": {"agree": 4, "disagree": 0, "too_close_to_tell": 6}, "mean_difference": -0.15, "mean_absolute_difference_as_percent_of_the_mean_size": 23.1, "mean_absolute_difference_in_changes_between_members_as_percent_of_their_mean_size": null}, "PBEsol against r²SCAN": {"on_each_member's_sign": {"agree": 5, "disagree": 0}, "on_each_pair's_order": {"agree": 2, "disagree": 0, "too_close_to_tell": 8}, "mean_difference": -0.048, "mean_absolute_difference_as_percent_of_the_mean_size": 7.4, "mean_absolute_difference_in_changes_between_members_as_percent_of_their_mean_size": null}}}, {"quantity": "shift from free BuNH2's C bonded to 3 H and C, in eV", "methods_and_checks": ["Plane-wave PAW DFT in VASP 6.6.1, as the difference of total energies with and without a core hole, corrected on a surface for the hole's periodic images. Each functional takes the same structure, which r²SCAN+rVV10 in our DFT code relaxed, mostly from a learned potential's proposal. Each element's binding energies are tied to one measured line, so the functionals' agreement on their size shows little, and it's their changes between members that test them. The runs have a frozen core, and on our test molecules r²SCAN's 2p shifts of Al, Si, P and S were on average 6 to 7% larger than all-electron PySCF's, by up to 0.6 eV, and some metals' were off by as large a share or more. A small shift whose initial- and final-state parts nearly cancel can be off by a larger one. A member with unlike atoms of an element gives the sort that its note names. Unless the quantity names an element, that atom can be of another element from one member to the next, as the one that binds comes first. Outside metals each face has its own zero, its vacuum level, so a change of binding energy between faces includes that of their potentials, and spectra wouldn't show it as it stands. Members can differ in their site and coverage, and their own records have the known errors."], "members": [{"member": "bare Co(0001)", "note": "1s of C in BuNH2, bonded to 3 H and C; counted from free BuNH2's C bonded to 3 H and C; its own record has a doubt; its sort is unchecked against measurements. With a hole in every cell the work function is under 2 eV, so the species probably draws too many electrons.", "r²SCAN": -0.77, "RPBE": -0.87, "PBEsol": -0.77}, {"member": "bare Cu(111)", "note": "1s of C in BuNH2, bonded to 3 H and C; counted from free BuNH2's C bonded to 3 H and C; its own record has a doubt; its sort is unchecked against measurements. With a hole in every cell the work function is under 2 eV, so the species probably draws too many electrons.", "r²SCAN": -0.77, "RPBE": -0.9, "PBEsol": -0.82}, {"member": "bare Mo(110)", "note": "1s of C in BuNH2, bonded to 3 H and C; counted from free BuNH2's C bonded to 3 H and C; its own record has a doubt; its sort is unchecked against measurements. With a hole in every cell the work function is under 2 eV, so the species probably draws too many electrons.", "r²SCAN": -0.96, "RPBE": -1.1, "PBEsol": -0.99}, {"member": "bare Ru(0001)", "note": "1s of C in BuNH2, bonded to 3 H and C; counted from free BuNH2's C bonded to 3 H and C; its sort is unchecked against measurements", "r²SCAN": -0.93, "RPBE": -1.07, "PBEsol": -0.97}, {"member": "bare W(110)", "note": "1s of C in BuNH2, bonded to 3 H and C; counted from free BuNH2's C bonded to 3 H and C; its own record has a doubt; its sort is unchecked against measurements. With a hole in every cell the work function is under 2 eV, so the species probably draws too many electrons.", "r²SCAN": -0.77, "RPBE": -0.94, "PBEsol": -0.88}], "agreement": {"margin": 0.1, "all methods": {"on_each_member's_sign": {"agree": 5, "disagree": 0}, "on_each_pair's_order": {"agree": 5, "disagree": 0, "too_close_to_tell": 5}}, "RPBE against r²SCAN": {"on_each_member's_sign": {"agree": 5, "disagree": 0}, "on_each_pair's_order": {"agree": 6, "disagree": 0, "too_close_to_tell": 4}, "mean_difference": -0.136, "mean_absolute_difference_as_percent_of_the_mean_size": 16.2, "mean_absolute_difference_in_changes_between_members_as_percent_of_their_mean_size": 27.8}, "PBEsol against r²SCAN": {"on_each_member's_sign": {"agree": 5, "disagree": 0}, "on_each_pair's_order": {"agree": 5, "disagree": 0, "too_close_to_tell": 5}, "mean_difference": -0.046, "mean_absolute_difference_as_percent_of_the_mean_size": 5.5, "mean_absolute_difference_in_changes_between_members_as_percent_of_their_mean_size": 44.4}}}, {"quantity": "shift from the substrate's own line, of a surface atom that the species has changed, in eV", "methods_and_checks": ["Plane-wave PAW DFT in VASP 6.6.1, as the difference of total energies with and without a core hole, corrected on a surface for the hole's periodic images. Each functional takes the same structure, which r²SCAN+rVV10 in our DFT code relaxed, mostly from a learned potential's proposal. Each element's binding energies are tied to one measured line, so the functionals' agreement on their size shows little, and it's their changes between members that test them. The runs have a frozen core, and on our test molecules r²SCAN's 2p shifts of Al, Si, P and S were on average 6 to 7% larger than all-electron PySCF's, by up to 0.6 eV, and some metals' were off by as large a share or more. A small shift whose initial- and final-state parts nearly cancel can be off by a larger one. A member with unlike atoms of an element gives the sort that its note names. Unless the quantity names an element, that atom can be of another element from one member to the next, as the one that binds comes first. Outside metals each face has its own zero, its vacuum level, so a change of binding energy between faces includes that of their potentials, and spectra wouldn't show it as it stands. Members can differ in their site and coverage, and their own records have the known errors."], "members": [{"member": "bare Co(0001)", "note": "2p3/2 of surface Co bonded to 9 Co, and to N of the species; its own record has a doubt; its sort is unchecked against measurements", "r²SCAN": -0.08, "RPBE": -0.11, "PBEsol": -0.11}, {"member": "bare Cu(111)", "note": "2p3/2 of surface Cu bonded to 9 Cu, and to N of the species; its sort is unchecked against measurements", "r²SCAN": -0.3, "RPBE": -0.29, "PBEsol": -0.28}, {"member": "bare Mo(110)", "note": "3d5/2 of surface Mo bonded to 10 Mo, and to N of the species; its sort is unchecked against measurements", "r²SCAN": -0.05, "RPBE": -0.09, "PBEsol": -0.08}, {"member": "bare Ru(0001)", "note": "3d5/2 of surface Ru bonded to 9 Ru, and to N of the species; its sort is unchecked against measurements", "r²SCAN": -0.16, "RPBE": -0.16, "PBEsol": -0.14}, {"member": "bare W(110)", "note": "4f7/2 of surface W bonded to 10 W, and to N of the species; its sort is unchecked against measurements", "r²SCAN": -0.07, "RPBE": -0.08, "PBEsol": -0.07}], "agreement": {"margin": 0.1, "all methods": {"on_each_member's_sign": {"agree": 2, "disagree": 0, "too_close_to_tell": 3}, "on_each_pair's_order": {"agree": 4, "disagree": 0, "too_close_to_tell": 6}}, "RPBE against r²SCAN": {"on_each_member's_sign": {"agree": 2, "disagree": 0, "too_close_to_tell": 3}, "on_each_pair's_order": {"agree": 4, "disagree": 0, "too_close_to_tell": 6}, "mean_difference": -0.014, "mean_absolute_difference_as_percent_of_the_mean_size": 13.6, "mean_absolute_difference_in_changes_between_members_as_percent_of_their_mean_size": 22.0}, "PBEsol against r²SCAN": {"on_each_member's_sign": {"agree": 2, "disagree": 0, "too_close_to_tell": 3}, "on_each_pair's_order": {"agree": 4, "disagree": 0, "too_close_to_tell": 6}, "mean_difference": -0.004, "mean_absolute_difference_as_percent_of_the_mean_size": 15.2, "mean_absolute_difference_in_changes_between_members_as_percent_of_their_mean_size": 25.4}}}]}